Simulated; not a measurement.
{"formula": "Sr2CrSbO6", "space_group": "C2/m", "property": "orbital make-up of the electronic states", "method": {"name": "r²SCAN+U (U = 1 eV on Cr), with Löwdin's projections of the states", "program": "our DFT code", "known_error": "In our tests on eleven compounds of Cr to Ni, VASP's U, which acts on other orbitals than our DFT code's, gave the d states 1 to 9 points more of the valence edge, in one made the lowest empty state another band's, and moved the d states' centre up by up to 0.4 eV and the anion's p down by up to 0.6 in the five where those were compared, while another choice of orbitals often changes a share by 10 to 60% of itself."}, "notes": ["Our DFT code projects the states on free atoms' orbitals, made orthogonal by Löwdin's method, and our own script averages over energy, so counts and shares are approximate.", "A shell's centre is the mean energy of the middle 80% of its filled states, over all its element's atoms, and its marks are the means around their 10% and 90% points. Its count includes its share of the bonds, so a formally empty shell has one too.", "What a shell has below the lowest energy that is counted, as in the 2s bands of N, O and F, is left out, so its count can be short.", "Energies are from the valence-band top, and states are counted down to −12 eV, or −17 for Sb 5s. A shell may have gaps between its marks, so its centre is a mean and needn't be a level. Weight in a distant band can pull a mark far out, and the centre too.", "The U lowers the filled states of the shell that it acts on and raises the empty ones, so these figures depend on its size.", "The shares of the highest filled and the lowest empty state are means over any states that are degenerate with them. Those within 0.3 eV can differ, since a flatter band nearby can outweigh that state.", "The rest of the states lies in shells that aren't named, such as most elements' outer s, or in no orbital, as between the atoms. Most metals' empty p shells aren't projected on, so their neighbours' counts and shares take in part of that weight.", "The empty d shell of Sr is projected on for the shares, and not for the counts.", "The d shell of Sr is wide enough to take in part of the neighbours' states, so its weight in the filled states can be too high.", "These states are calculated without spin–orbit coupling, which would split Sb 5p.", "The remaining notes are on the crystal's structure and ground state.", "In our tests on oxides, the gap in r²SCAN with a U missed measured ones by 0.5 eV on average, and was about as often too wide as too narrow.", "r²SCAN+U can choose the wrong magnetic order, or give one to a crystal that really has none."], "structure": {"cell": {"a": 9.649, "b": 5.564, "c": 5.608, "beta": 125.55}, "sites": [["Sr", "4i", 0.2503, 0, 0.7477], ["Cr", "2a", 0, 0, 0], ["Sb", "2d", 0, 0.5, 0.5], ["O", "4i", 0.2514, 0, 0.1993], ["O", "8j", 0.0275, 0.251, 0.2793]], "relaxed_in": "r²SCAN+U (U = 1 eV on Cr)", "starting_structure": "a calculated one from the Materials Project"}, "values": {"filled_shells": {"Cr 3d": {"electrons_per_atom": 4.1, "centre_eV": -2.3, "lower_mark_eV": -4.9, "upper_mark_eV": -0.3}, "Sb 5s": {"electrons_per_atom": 0.6, "centre_eV": -8.68, "lower_mark_eV": -9.0, "upper_mark_eV": -8.4}, "Sb 5p": {"electrons_per_atom": 1.0, "centre_eV": -5.49, "lower_mark_eV": -6.1, "upper_mark_eV": -3.6}, "O 2p": {"electrons_per_atom": 5.2, "centre_eV": -2.85, "lower_mark_eV": -5.7, "upper_mark_eV": -1.1}}, "shares_within_0.3_eV_of_the_valence_band_top_percent": {"Cr 3d": 52, "O 2p": 42, "Sr 4d": 2, "the rest": 3}, "shares_within_0.3_eV_of_the_conduction_band_bottom_percent": {"Cr 3d": 58, "Sb 5s": 15, "O 2p": 12, "the rest": 14}, "shares_of_the_highest_filled_state_percent": {"Cr 3d": 51, "O 2p": 45, "Sr 4d": 2, "Sb 5s": 1, "the rest": 2}, "shares_of_the_lowest_empty_state_percent": {"Cr 3d": 59, "Sb 5s": 16, "O 2p": 11, "the rest": 14}}, "ground_state": {"method": "r²SCAN+U", "program": "our DFT code", "energy_above_hull_meV_per_atom": 0, "magnetic_order": "antiferromagnetic"}, "run_times": {"this_property": ["Our DFT code, r²SCAN+U single point with density of states, 2 runs (20 atoms, 100 k-points, 700-point k-mesh for the density of states, spin-polarised): 1.8 min each on 16 vCPUs (AMD EPYC).", "Of these, the runs added for the analysis of the shells (methods run: r²SCAN+U) used 29 vCPU-minutes.", "Of these, the runs added for the analysis of the band edges (methods run: r²SCAN+U) used 29 vCPU-minutes.", "A calculation may also rest on runs that weren't added for it."]}}